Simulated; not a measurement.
{"formula": "LiAgPo", "space_group": "F-43m", "property": "relaxed structure and formation energy", "method": {"name": "r²SCAN+rVV10", "program": "our DFT code", "known_error": "On compounds with a large volume per atom in our tests, it missed measured formation enthalpies by 0.06 eV per atom and volumes by 1.7% on average."}, "notes": ["A learned potential took the relaxation's first steps, and DFT finished it. No distortion of lower symmetry was looked for, except any that an order of spins or orbitals brings, so the crystal may be unstable against one.", "The hull is built from a list of measured and predicted phases of these elements, in the same method. Most of those were relaxed by a learned potential and then loosely by DFT, which in a few left the potential's cell as it was.", "In our tests the cohesive energies of 22 transition metals missed by 0.4 eV per atom on average, and a compound carries its elements' errors in proportion.", "Without spin–orbit coupling, which lowers free atoms of Tl, Pb, Bi and Po, the cohesive energy is too high.", "The density takes Po's mass number as 209.", "The formation energy is relative to bcc Li, fcc Ag and simple cubic Po.", "Our list of phases has no other structure of this formula, so none was compared.", "Nearly all the compounds of Po from which the hull is built are copies of like elements' compounds, so a missing competing phase is likelier than usual.", "Polonium has no stable isotope, so this crystal is radioactive.", "Without spin–orbit coupling, the gap in r²SCAN+rVV10 of a compound of Pb, Bi or Po can be far wider than the real one, as it is in PbTe and Bi₂Te₃.", "With spin–orbit coupling a gap in r²SCAN+rVV10 is usually too narrow, so it needn't be nearer the real one than the gap without."], "caution": "Some of these results are doubtful; see the notes after them.", "structure": {"cell": {"a": 6.751}, "sites": [["Li", "4a", 0, 0, 0], ["Ag", "4b", 0.5, 0.5, 0.5], ["Po", "4c", 0.25, 0.25, 0.25]], "relaxed_in": "r²SCAN+rVV10", "before_relaxation": {"source": "a guess, made by putting other elements into another crystal's structure, with its cell estimated from like compounds, by learned potentials and a fit to DFT's volumes", "space_group": "F-43m", "cell": {"a": 6.788}, "sites": [["Li", "4a", 0, 0, 0], ["Ag", "4b", 0.5, 0.5, 0.5], ["Po", "4c", 0.25, 0.25, 0.25]]}}, "values": {"formation_energy_eV_per_atom": -0.425, "energy_above_hull_meV_per_atom": 69, "cohesive_energy_eV_per_atom": 2.84, "band_gap_eV": 0.13, "gap_is_direct": true, "least_direct_gap_eV": 0.13, "density_g_per_cm3": 6.99, "volume_Å3_per_atom": 25.64, "magnetic_order": "none", "formation_energy_with_spin_orbit_eV_per_atom": -0.354, "band_gap_with_spin_orbit_eV": 0.0, "states_at_fermi_level_with_spin_orbit_per_eV_per_atom": 0.004, "dimensions_of_bonding": 3, "is_polar": false, "nearest_neighbours_Å": {"Ag–Po": 2.92, "Li–Po": 2.92}, "neighbours": {"Li": "4 Po at 2.92 Å and 6 Ag at 3.38 Å", "Ag": "4 Po at 2.92 Å and 6 Li at 3.38 Å", "Po": "4 Ag at 2.92 Å and 4 Li at 2.92 Å"}, "lowest_mixture_of_other_formulas": [{"formula": "Li2Po", "space_group": "Fm-3m", "share_of_atoms": 0.5, "formation_energy_eV_per_atom": -0.981, "structure_is_by_analogy": true}, {"formula": "Ag", "share_of_atoms": 0.333}, {"formula": "Po", "space_group": "P3_221", "share_of_atoms": 0.167, "formation_energy_eV_per_atom": -0.024, "lies_below_the_elements_reference": true, "structure_is_by_analogy": true}], "energy_above_that_mixture_meV_per_atom": 69}, "notes_on_the_results": {"notes": ["The values with spin–orbit coupling rest on a further run, with no atom moved. All the others leave it out. In our tests on six compounds, our DFT code and VASP differed by 0.01 eV per atom on average in the coupling's effect on the formation energy. The states at the Fermi level that it has with the coupling are averaged over about 0.1 eV, and the mesh of k-points doesn't resolve so few.", "With a gap as narrow as this crystal's, r²SCAN+rVV10 can put the wrong valley lowest, as it does in Ge.", "The relaxed crystal is itself among the listed phases, one built by analogy with a form of LiAgTe.", "No moments survive from a start with parallel spins.", "The band gap is direct, at Γ.", "With spin–orbit coupling it has no gap, as the valence and conduction bands touch."]}, "run_times": {"relaxation_and_ground_state": ["The learned potential PET-MAD, first guess at the structure, which DFT may not use (3 atoms): 12 s on 4 vCPUs (AMD EPYC).", "Our DFT code, r²SCAN+rVV10 single point, 5 runs (3 atoms): from 4 s (6×6×6 k-mesh) to 15 s (5×5×5 k-mesh, spin-polarised) on 4 vCPUs (Intel Xeon), summing to 38 s.", "Our DFT code, r²SCAN+rVV10 relaxation (3 atoms, 6×6×6 k-mesh, 8 steps): 55 s on 4 vCPUs (Intel Xeon).", "Our DFT code, r²SCAN+rVV10 single point with band energies, 3 runs (3 atoms, 7×7×7 k-mesh): from 6 s (bands at 2 k-points) to 15 s (bands at 68 k-points) on 4 vCPUs (Intel Xeon), summing to 30 s.", "Our DFT code, r²SCAN+rVV10+SOC single point with band energies (3 atoms, 6×6×6 k-mesh, bands at 6 k-points): 24 s on 4 vCPUs (Intel Xeon).", "Our DFT code, r²SCAN+rVV10+SOC single point with density of states (3 atoms, 12×12×12 k-mesh): 16 s on 16 vCPUs (Intel Xeon).", "Together these used 15 vCPU-minutes."]}}